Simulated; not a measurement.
{"film": "amorphous Ga–Zn oxide (Ga:Zn = 5:1)", "defect": "one H in an oxygen vacancy", "method": "Plane-wave PAW DFT in VASP 6.6.1, with the potentials In_d, Ga_d_GW, Zn, O and H, at 450 eV, in a periodic amorphous cell of about 72 metal atoms, made self-consistent at the one k-point (¼, ¼, ¼). Each run begins with a rough one in PBEsol, which in a charged cell gives a BRMIX warning, as it starts from neutral atoms. Every run is a single point at a structure that r²SCAN relaxed in our DFT code, in a cell that a learned potential had quenched. A defect's structure is a minimum from a search about one site. It needn't be the lowest there, nor its charge the stable one. The cell has one defect for about 100 O, and a uniform background cancels any charge. Its O are matched to the perfect film's by the least movement, which also names any vacant site, and a distance from the defect is from the nearest of that site and its H. r²SCAN and LAK are meta-GGAs, and HSE06 is a screened hybrid. A quadrupole coupling, as NMR sees it, is C_Q = eQV_zz/h, where V_zz is the largest principal value in size of the electric field gradient at the nucleus, with the atoms at rest and no spin. η is that tensor's asymmetry, from 0 to 1, and near 1 the sign of C_Q means little. Q is 2.85783 for ²H, −25.58 for ¹⁷O, 772 for ¹¹⁵In, 107 for ⁷¹Ga and 122 for ⁶⁷Zn, in mb (Pyykkö, Mol. Phys. 116, 1328, 2018), the last good to 8%. The cores are frozen, so their polarisation is left out. The atoms described are any H, any hydroxyl's O, the nearest metal to any H on metal and, where electrons are trapped, the nearby metal or pair of metals whose spheres gain most s electrons in r²SCAN. Beside an H, those must also match the metals that hold the electrons in our DFT code. If that leaves no O or no metal, the most changed one is added, which is that within 4 Å whose 1s level the defect moves most, up or down. In, Ga and Zn count as bonded to O within 2.65, 2.35 and 2.5 Å, and to H within 2.45, 2.2 and 2.25, and H to O within 1.3.", "film's_making": "The film is modelled by 8 cubic, periodic and stoichiometric cells of 174 atoms, with no surface and no hydrogen of their own. A learned potential cooled each from a melt, at 10 K/ps from 1,900 to 700 K, at no pressure. r²SCAN relaxed the cells to zero pressure, though a cube keeps a shear stress of about 1 GPa, and aged them: it put a vacancy (neutral, and +2) or a proton at each O, or a hydride beside each metal atom, relaxed, undid that and relaxed again, and kept any form that was over 0.04 eV lower with no O–O or metal–metal bond. A wider search can still find lower ones. A sputtered or ALD film isn't made so, and its structure may differ.", "known_errors": "Against PySCF's r²SCAN with all electrons in 11 small molecules, the gradients at In, Ga and Zn were on average 10 to 12% too small with the usual potentials, and 2 to 4% with semicore ones, which free the next s and p shells. With either they were about 4% too small at O, and 3% too large at H. In four cells of amorphous InGaZnO₄, semicore potentials raised In's by 10%, Ga's by 9% and Zn's by 4%. No value here is corrected for that. In five defects' cells with the usual potentials, a cutoff of 600 eV or four k-points moved an element's in r²SCAN by under 1% on average. No larger cell was tried, and no second code has repeated a film.", "lab_check": "Against seven measured couplings of Zn, Ga and O in crystalline oxides and hydroxides, r²SCAN's median miss was 20%, which misses our bar of 15%, LAK's 20% and HSE06's 18%. r²SCAN's were 20 to 26% too small at three Ga, 43% at the one Zn, and up to 17% too large at three O. With semicore potentials, which we tried afterwards, its median miss was 18%. We found none at In or H, or in a film.", "series": "Quadrupole couplings: single H atoms in oxygen vacancies in amorphous Ga–Zn oxide (Ga:Zn = 5:1)", "cell": {"name": "cell 5, site 85", "atoms_with_no_defect": "Ga60 Zn12 O102", "side_Å": 12.83, "film's_density_g/cm³": 5.2}, "charge": "+1", "hydrogen_is": "H on metal", "metals_about_the_vacant_site_in_the_perfect_film": "Ga3Zn", "atoms_within_4_Å_of_the_defect_or_described_below,_by_their_numbers_in_this_cell,_xyz_in_Å": "the vacant site: 0.02 0.53 -0.63; H 173: 0.00 0.00 0.00; Ga 29: 0.48 -0.79 -1.51; Ga 24: -1.15 -0.54 1.07; O 141: -0.19 0.46 -2.63; Ga 1: -0.68 2.16 -1.75; O 134: 2.07 -1.21 -0.86; O 138: -2.25 0.91 1.07; Zn 60: 2.70 0.45 0.31; O 88: 1.00 3.11 -1.00; O 168: -0.36 -0.94 2.63; O 83: -2.08 -1.94 0.39; O 93: -1.48 2.93 -0.18; O 163: -0.71 -2.18 -1.72; O 105: -2.49 1.43 -1.98; O 164: 2.14 2.00 1.48; O 127: 3.24 1.22 -1.46; Ga 59: -3.18 1.88 -0.34; Ga 32: -1.71 -0.11 -3.68; Zn 67: 1.03 3.58 1.02; Ga 42: -1.75 2.36 2.12; Ga 21: -2.66 -2.11 -1.41; O 114: -0.32 3.05 -3.35; Ga 5: 2.82 2.95 -1.48; Ga 8: 0.26 -3.69 -1.18; Ga 34: -0.18 0.35 3.95", "nuclei": [{"nucleus": "²H of atom 173", "is": "an H on metal", "neighbours_(and_how_many_O_each_metal_has)": "Ga at 1.66 Å (3 O), Ga at 1.77 Å (3 O); nearest O at 2.55 and 2.65 Å", "C_Q_MHz": {"r²SCAN": 0.07, "LAK": 0.073, "HSE06": 0.073}, "η": {"r²SCAN": 0.32, "LAK": 0.32, "HSE06": 0.33}}, {"nucleus": "¹⁷O of atom 141", "is": "the most changed O within 4 Å", "neighbours_(and_how_many_O_each_metal_has)": "Ga at 1.80 Å (3 O), Ga at 1.93 Å (4 O), Ga at 1.99 Å (5 O)", "from_the_defect_Å": 2.01, "in_the_perfect_film": "Ga at 1.80 Å (4 O), Ga at 1.87 Å (4 O), Ga at 2.17 Å (5 O)", "moved_from_there_Å": 0.94, "in_the_perfect_film_in_r²SCAN": {"C_Q_MHz": -5.48, "η": 0.96}, "C_Q_MHz": {"r²SCAN": 5.41, "LAK": 5.1, "HSE06": 5.55}, "η": {"r²SCAN": 0.42, "LAK": 0.43, "HSE06": 0.42}}, {"nucleus": "⁷¹Ga of atom 24", "is": "the nearest metal to an H on metal", "neighbours": "O at 1.80, 1.81 and 1.82 Å; H at 1.66 Å; nearest metal Ga at 3.06 Å", "from_the_defect_Å": 1.66, "in_the_perfect_film": "O at 1.82, 1.83, 1.85 and 1.90 Å; nearest metal Ga at 3.08 Å", "moved_from_there_Å": 0.45, "in_the_perfect_film_in_r²SCAN": {"C_Q_MHz": 18.1, "η": 0.85}, "C_Q_MHz": {"r²SCAN": 14.7, "LAK": 14.9, "HSE06": 15.7}, "η": {"r²SCAN": 0.57, "LAK": 0.57, "HSE06": 0.56}}], "other_atoms_within_4_Å": {"columns": "the atom (and its neighbours), its distance from the defect in Å, C_Q in MHz in the perfect film in r²SCAN, the same here in r²SCAN, LAK and HSE06, and η here in r²SCAN", "rows": ["Ga 29 (3 O and 1 H, was 4 O) 1.65 -30.8 36.8 36.9 38.6 0.92", "Ga 1 (5 O) 2.11 -11.4 21.1 21.3 21.8 0.72", "O 134 (Ga2Zn) 2.55 3.08 4.90 4.54 5.10 0.72", "O 138 (Ga3) 2.65 5.03 5.77 5.50 5.92 0.31", "Zn 60 (4 O, was 6 O) 2.75 12.8 28.1 28.9 28.6 0.48", "O 88 (Ga3Zn) 2.79 2.31 -2.55 -2.40 -2.64 0.71", "O 168 (Ga3, was Ga2Zn) 2.82 4.94 4.96 4.61 5.14 0.67", "O 83 (Ga3) 2.87 6.61 6.13 5.84 6.28 0.29", "O 93 (Ga3, was Ga4) 2.87 2.84 -3.50 -3.41 -3.54 0.76", "O 163 (Ga3) 2.87 5.26 5.51 5.22 5.66 0.26", "O 105 (Ga3) 2.99 3.82 3.82 3.65 3.92 0.44", "O 164 (GaZn2) 3.28 4.86 4.95 4.49 5.17 0.68", "O 127 (Ga2Zn) 3.39 5.32 5.66 5.25 5.84 0.49", "Ga 59 (5 O) 3.49 -13.9 -12.7 -12.8 -13.2 0.41", "Ga 32 (4 O) 3.57 -16.2 -14.0 -14.0 -14.4 0.59", "Zn 67 (4 O) 3.62 -14.4 -15.1 -15.3 -15.4 0.48", "Ga 42 (4 O, was 5 O) 3.63 -22.1 -23.7 -24.0 -24.7 0.23", "Ga 21 (5 O) 3.68 17.8 13.9 13.8 14.3 0.41", "O 114 (Ga3) 3.72 5.23 -4.54 -4.37 4.69 1.00", "Ga 5 (4 O) 3.80 -22.4 -18.6 -18.6 -19.5 0.53", "Ga 8 (4 O) 3.88 20.7 21.1 21.2 22.0 0.61", "Ga 34 (4 O) 3.97 -10.9 21.3 21.2 21.9 0.54"]}, "run_times": ["r²SCAN ground state, with core levels and field gradients, in VASP, 2 runs (174 atoms): 496 to 595 s each on 16 vCPUs (Intel Xeon).", "LAK ground state, with core levels and field gradients, in VASP (174 atoms): 613 s on 16 vCPUs (Intel Xeon).", "HSE06 ground state, with core levels and field gradients, in VASP (174 atoms): 2,686 s on 16 vCPUs (Intel Xeon)."]}